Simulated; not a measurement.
{"formula": "Y13Sc3", "space_group": "Amm2", "property": "magnetic moments under pressure", "method": {"name": "r²SCAN, from cells of slightly less and more volume with the shape and atoms relaxed, at 0 K", "program": "dft", "known_error": "In our tests of r²SCAN on three strongly magnetic metals, the net moment's fall with pressure was within 12% of the measured one in two of them, but three times too small in YFe₂, and in 29 crystals whose d ln m/d ln V was 1 or more, another meta-GGA found no magnetic order in half, and typically differed by a factor of two in the rest."}, "notes": ["The remaining notes are on the crystal's structure and ground state.", "r²SCAN can give a metal moments that are too large, or that the real one lacks, and can choose the wrong order."], "values": {"log_moment_slope_with_log_volume": 0.44, "hydrostatic_bulk_modulus_GPa": 42.7}, "structure": {"cell": {"a": 7.168, "b": 11.552, "c": 12.378}, "sites": [["Y", "2a", 0, 0, 0], ["Y", "2a", 0, 0, 0.4947], ["Y", "2b", 0.5, 0, 0.0012], ["Y", "4c", 0.2505, 0, 0.7439], ["Y", "4d", 0, 0.2417, 0.168], ["Y", "4e", 0.5, 0.2465, 0.1642], ["Y", "8f", 0.2529, 0.2461, 0.4146], ["Sc", "2b", 0.5, 0, 0.493], ["Sc", "4c", 0.2558, 0, 0.2524]], "relaxed_in": "r²SCAN", "starting_structure": "a calculated one from the Alexandria database"}, "ground_state": {"method": "r²SCAN", "program": "dft", "energy_above_hull_meV_per_atom": 27, "magnetic_order": "ferromagnetic"}, "notes_on_the_results": {"notes": ["With 2% less and more volume (steps of 0.02 in ln V), and the shape and atoms relaxed, in the same magnetic order, the pressure changes by +0.88 and −0.83 GPa, which is a bulk modulus of 42.7 GPa. Each 1% of volume changes a by 0.31%, b by 0.38% and c by 0.31%.", "The integral of the spin density's size, which is 0.71 μB per atom, changes by −0.98% when squeezed and by +0.79% when stretched, so d ln m/d ln V is 0.44. The net moment changes by −0.106 and +0.084 μB per formula unit."]}, "run_times": {"this_property": ["r²SCAN relaxation in a fixed cell, 8 runs (16 atoms, 180 k-points, spin-polarised): from 63 s to 2.8 min (both of those: 1 step) on 16 vCPUs, summing to 14 min."]}}